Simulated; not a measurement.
{"formula": "La2ZnGa3", "space_group": "Fmmm", "property": "relaxed structure and formation energy", "method": {"name": "r²SCAN", "program": "dft", "known_error": "On alloys and other crystals with few anions or none in our tests, it missed measured formation enthalpies by 0.05 eV per atom and volumes by 1.5% on average. Its competing phases and elements may have used any of our builds. Put on one zero, their energies agreed within 0.13 meV per atom in nine of ten, but about one magnetic run in fifty ended in another state."}, "notes": ["The hull is built from a list of measured and predicted phases of these elements, in the same method. Most of those were relaxed by a learned potential and then loosely by DFT, which in a few left the potential's cell as it was.", "The states at the Fermi level are averaged over about 0.1 eV.", "A label such as La1 counts that element's sites, in the structure's order.", "The formation energy is relative to double hcp La, hcp Zn and α-Ga.", "Our list of phases has no other structure of this formula, so none was compared."], "caution": "Some of these results are doubtful; see the notes after them.", "values": {"formation_energy_eV_per_atom": -0.706, "energy_above_hull_meV_per_atom": 17, "cohesive_energy_eV_per_atom": 3.68, "band_gap_eV": 0.0, "states_at_fermi_level_per_eV_per_atom": 0.55, "unenhanced_sommerfeld_coefficient_mJ_per_K2_per_mol_of_atoms": 1.31, "density_g_per_cm3": 6.39, "volume_Å3_per_atom": 23.92, "magnetic_order": "ferromagnetic", "kind_of_order_is_decided_in_this_method": true, "net_moment_μB_per_formula_unit": 0.34, "dimensions_of_bonding": 3, "is_polar": false, "nearest_neighbours_Å": {"Zn–Ga": 2.49, "La–Ga": 3.33}, "neighbours": {"La1": "8 Ga (4 at 3.33 and 4 at 3.34 Å) and 4 Zn at 3.34 Å", "La2": "10 Ga (2 at 3.33 and 8 at 3.34 Å) and 2 Zn at 3.34 Å", "Zn": "3 Ga at 2.49 Å and 6 La at 3.34 Å", "Ga1": "1 Zn at 2.49 Å, 2 Ga at 2.50 Å and 6 La (2 at 3.33 and 4 at 3.34 Å)", "Ga2": "1 Zn at 2.49 Å, 2 Ga at 2.50 Å and 6 La (2 at 3.33 and 4 at 3.34 Å)"}, "lowest_mixture_of_other_formulas": [{"formula": "LaGa2", "space_group": "P6/mmm", "share_of_atoms": 0.5, "formation_energy_eV_per_atom": -0.819, "structure_is_from": "the Materials Project"}, {"formula": "LaZnGa", "space_group": "P6_3mc", "share_of_atoms": 0.5, "formation_energy_eV_per_atom": -0.627, "structure_is_by_analogy": true}], "energy_above_that_mixture_meV_per_atom": 17}, "structure": {"cell": {"a": 8.858, "b": 8.661, "c": 14.965}, "sites": [["La", "8f", 0.25, 0.25, 0.25], ["La", "8g", 0.2487, 0, 0], ["Zn", "8i", 0, 0, 0.3332], ["Ga", "8i", 0, 0, 0.1669], ["Ga", "16m", 0, 0.2494, 0.4165]], "relaxed_in": "r²SCAN", "before_relaxation": {"source": "a guess, made by putting other elements into a known structure and scaling its cell", "space_group": "Fmmm", "cell": {"a": 7.205, "b": 9.562, "c": 16.506}, "sites": [["La", "8f", 0.25, 0.25, 0.25], ["La", "8g", 0.2495, 0, 0], ["Zn", "8i", 0, 0, 0.3333], ["Ga", "8i", 0, 0, 0.168], ["Ga", "16m", 0, 0.2485, 0.4161]]}}, "notes_on_the_results": {"notes": ["DFT reaches this structure both by itself and after a learned potential has taken the relaxation's first steps. No distortion of lower symmetry was looked for, except any that an order of spins or orbitals brings, so the crystal may be unstable against one.", "The crystal's relaxation moved far from the starting structure.", "The relaxed crystal is itself among the listed phases, one from Alexandria.", "DFT often gives a metal weak moments that the real one lacks, so this one's may not be real."]}, "run_times": {"relaxation_and_ground_state": ["The learned potential PET-MAD, first guess at the structure, which DFT may not use (12 atoms): 11 s on 4 vCPUs (AMD EPYC).", "r²SCAN single point, 6 runs (12 atoms): from 15 s (128 k-points, light settings) to 66 s (128 k-points, spin-polarised, light settings) on 4 vCPUs (Intel Xeon), summing to 4.5 min.", "r²SCAN single point, 7 runs: from 18 s (12 atoms, 360 k-points) to 85 s (12 atoms, 128 k-points, spin-polarised, light settings) on 16 vCPUs (Intel Xeon), summing to 4.3 min.", "r²SCAN relaxation, 7 runs (12 atoms): from 12 s (63 k-points, spin-polarised, 3 steps) to 56 s (147 k-points, spin-polarised, 7 steps) on 16 vCPUs, summing to 4.2 min.", "r²SCAN single point with band energies (12 atoms, 360 k-points, bands at 160 k-points, spin-polarised): 84 s on 16 vCPUs (Intel Xeon).", "Together these used 2.9 vCPU-hours."]}}